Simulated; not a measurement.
{"fragment": "CCCC", "formula": "C4", "face": "Al₃Ta(110)", "about": "Part of a survey of atoms and small clusters of C, B, Si and P, some with N or O, which a precursor or co-reactant might leave in the thermal atomic layer deposition of Al3Ta on itself. The slab was cut from the crystal at rev-vdW-DF2's lattice (a = 3.846, c = 8.550 Å), and is 8.1 Å thick, with its lowest 57% of atoms held and Al outermost. In rev-vdW-DF2 it had the lowest surface energy of 23 endings of 9 low-index faces that aren't polar, each in its smallest cell, at chemical potentials midway between those of the film's equilibria with its two neighbouring solids. In rev-vdW-DF2's tests of this slab with Cl, CO and an adatom, a finer k-mesh than the energies' moved an energy of adsorption by up to 0.01 eV (0.7%), a wider cell (where the site was the same) by 0.01 eV (0.6%), and more held layers by 0.04 eV (2.3%), where the percentages are of those energies' mean size.", "method": "Plane-wave PAW DFT. rev-vdW-DF2 made the structures and vibrations, from starts that learned potentials proposed, and r²SCAN+rVV10, optB88-vdW and RPBE are single points on those structures. optB88-vdW is close kin to rev-vdW-DF2, so their agreement shows little, and RPBE has no dispersion, so it binds large fragments too weakly. A star marks what is adsorbed. Each fragment is alone in its cell on a clean face, where a film that grows is crowded and rough. Energies are electronic, with no zero-point energy unless they say so. The slab is Al66Ta18, with its lowest 48 atoms held, in a cell of 1.40 nm² by 22.5 Å, with a dipole correction. Its k-mesh is 2×2 shifted for structures and 3×3 for energies, which are extrapolated from a Gaussian smearing of 0.2 eV. Each energy had a search for lower electronic states. rev-vdW-DF2's also tested for a magnet, and the other methods have spin only where it found one. Free molecules and solids were relaxed in rev-vdW-DF2 too, in cells and meshes of their own, and each method has one cutoff for them and the slab. Atoms count as bonded within 1.22 times the sum of their covalent radii plus 0.1 Å, and hollows of different stacking aren't told apart. Wavenumbers are with the slab held still, so by the reduced mass the stretch of a bond to one of its atoms is too low, by up to about half where that atom is much the lighter.", "search": "The learned potential PET-MAD relaxed 112 starts, which were made by docking it at random sites. It then tried 64 changes to the lowest. Another learned potential relaxed 144 more starts. DFT relaxed 5 of the proposed structures.", "known_errors": ["Against 9 binding energies of H, O and small molecules on Ru, Rh and Ir, derived from measurements, the mean absolute error was 0.33 eV (29% of the mean size) in rev-vdW-DF2, 0.49 (43%) in r²SCAN+rVV10, 0.33 (29%) in optB88-vdW and 0.29 (25%) in RPBE. In rev-vdW-DF2, all of them were too strong. RPBE's error is mostly that of NH₃ and two alkanes, which it binds too weakly or not at all. In rev-vdW-DF2, 7 differences between them of over 0.2 eV (0.61 on average) were 25% off, and 100% had the right sign. So rev-vdW-DF2 missed our pass mark (0.2 eV and 25%, with differences under 50% off and 85% right in sign). Trends between faces are barely tested. No measured case had a halogen, a precursor or a large ligand, or was on Mo or a compound.", "No measured case had B, Si, P, a bare cluster or a C–C scission, and the error in an energy of formation grows with each atom.", "A random 75 early fragments were searched again, about three times as hard and from another seed. In rev-vdW-DF2 that found a state over 0.1 eV lower (3% of a mean formation energy) in 6 of them, by at most 0.8 eV. The larger ones among them had had about 50 to 65 starts on PET-MAD, where later ones have 112."], "first_starts_that_became_something_else_on_PET-MAD": {"cyclo[C(C)CC]*": 1}, "formation_energy_eV": {"reaction": "4 CH4(g) → CCCC* + 8 H2(g)", "rev-vdW-DF2": 7.48, "r²SCAN+rVV10": 8.55, "optB88-vdW": 7.38, "RPBE": 8.93, "range": "1.55 eV, 19% of their mean size (1.17 eV without RPBE)", "signs": "agree"}, "formation_energy_per_atom_eV": {"rev-vdW-DF2": 1.87, "r²SCAN+rVV10": 2.14, "optB88-vdW": 1.85, "RPBE": 2.23}, "in_rev-vdW-DF2": {"bonded": "C to 2 Al and 1 Ta (×2); C to 1 Al and 1 Ta (×2)", "bonds_to_the_slab_Å": {"C1–Al(s)": [1.92, 2.05], "C1–Ta(s)": [2.26], "C2–Al(s)": [1.98], "C2–Ta(s)": [2.31], "C3–Al(s)": [1.97], "C3–Ta(s)": [2.31], "C4–Al(s)": [1.92, 2.05], "C4–Ta(s)": [2.26]}, "own_bonds_Å": {"C1–C2": 1.42, "C2–C3": 1.48, "C3–C4": 1.42}, "bader_charge_e": -4.72, "bader_charges_e": {"C1": -1.58, "C2": -0.78, "C3": -0.78, "C4": -1.58}, "work_function_eV": {"clean": 4.01, "with_it": 4.15}, "d_band_centre_of_the_bonded_atoms_when_clean_eV": 0.47, "largest_move_of_a_slab_atom_Å": 0.39, "wavenumbers_cm-1": "274 377 394 453 462 509 539 609 754 985 1176 1180", "poses_and_their_eV_above_it_on_the_structures_mesh": [["C to 2 Al and 1 Ta (×2); C to 1 Al and 1 Ta (×2)", 0.0], ["C to 2 Al; C to 1 Al; C to 1 Al and 1 Ta; C to 2 Al and 1 Ta", 0.4], ["C to 2 Al and 1 Ta; C to 1 Al and 1 Ta; C to 1 Al; C to 2 Al", 0.41], ["C to 2 Al and 1 Ta (×2); C to 3 Al; C to 3 Al and 1 Ta", 0.42], ["C to 2 Al and 1 Ta (×2); C to 1 Ta (×2)", 0.66]], "structure_Å": "C1 0.00 0.00 0.38; C2 -0.71 -1.16 0.80; C3 -2.19 -1.16 0.80; C4 -2.90 -0.01 0.38; Ta(s) -1.45 -0.49 -1.28; Al(s) 1.35 -0.50 -1.09; Al(s) -0.09 1.92 0.28; Al(s) 0.00 -2.91 0.23; Al(s) -2.90 -2.91 0.24; Al(s) -4.25 -0.49 -1.09; Al(s) -2.82 1.91 0.27"}, "run_times": ["a search for a fragment's poses with the learned potential PET-MAD (88 atoms): 521 s on 16 vCPUs (Intel Xeon).", "relaxations with a learned potential, and not DFT (88 atoms): 19 s on one shared H100.", "rev-vdW-DF2 relaxation of a slab, 6 runs (84 to 88 atoms): 35 to 126 s each on 16 vCPUs (AMD EPYC, Intel Xeon).", "rev-vdW-DF2 single point on a slab, with a search for lower electronic states, 3 runs (84 to 88 atoms): 15 to 270 s each on 16 vCPUs (AMD EPYC, Intel Xeon).", "r²SCAN+rVV10 single point on a slab, with a search for lower electronic states, 2 runs (84 to 88 atoms): 89 to 185 s each on 16 vCPUs (AMD EPYC, Intel Xeon).", "optB88-vdW single point on a slab, with a search for lower electronic states, 2 runs (84 to 88 atoms): 43 to 62 s each on 16 vCPUs (AMD EPYC, Intel Xeon).", "RPBE single point on a slab, with a search for lower electronic states, 2 runs (84 to 88 atoms): 25 to 30 s each on 16 vCPUs (AMD EPYC).", "rev-vdW-DF2 force constants of an adsorbate by finite differences in the DFT code (88 atoms): 357 s on 16 vCPUs (AMD EPYC)."]}